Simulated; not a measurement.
{"formula": "PdCuIn4", "space_group": "P4/mmm", "property": "electric field gradients and quadrupole couplings", "method": {"name": "r²SCAN", "program": "dft", "known_error": "In our tests on 74 crystals, 83 quadrupole couplings of various elements lay typically 10% from the measured ones, and within 25% four times in five, though small ones can be far off."}, "notes": ["Spin–orbit coupling is left out, which can move the gradients at and beside In. In our tests it moved some heavy elements' by next to nothing, and Bi's in Bi₂Se₃ by over half."], "caution": "Some of these results are doubtful; see the notes after them.", "structure": {"cell": {"a": 4.486, "c": 6.343}, "sites": [["Pd", "1a", 0, 0, 0], ["Cu", "1d", 0.5, 0.5, 0.5], ["In", "4i", 0, 0.5, 0.2546]], "relaxed_in": "r²SCAN", "starting_structure": "a guess, made by putting other elements into a known structure and scaling its cell"}, "values": {"sites": null}, "ground_state": {"method": "r²SCAN", "program": "dft", "energy_above_hull_meV_per_atom": 2, "magnetic_order": "none"}, "notes_on_the_results": {"notes": ["The gradients are for atoms at rest. Vzz is the tensor's principal value of largest size, in 10²¹ V/m², and η its asymmetry. C_Q is the size of eQVzz/h, for ⁶³Cu, which has spin 3/2 and Q = −220 mb (Stone, IAEA, INDC(NDS)-0833, 2021). None is given as a value, since a gradient at Cu didn't settle.", "The gradient at Cu didn't settle, since its Vzz of about +0.08 changes by 0.05 on a coarser mesh of k-points.", "Vzz at other sites: Pd −0.05, In +1.35. Vzz at Pd is unsure, since it changes much with the k-points.", "At another element's site that isn't called unsure, a coarser mesh of k-points may change the gradient by up to a quarter, or by 0.04 × 10²¹ V/m² where it is small."]}, "run_times": {"this_property": ["r²SCAN single point with electric field gradients (6 atoms, 2,916 k-points): 19 s on 16 vCPUs (Intel Xeon).", "r²SCAN single point with electric field gradients (6 atoms, 1,372 k-points): 47 s on 4 vCPUs (Intel Xeon).", "Together these used 8.2 vCPU-minutes."]}}